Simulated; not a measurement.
{"material": "β-Al₁.₂₅Ga₀.₇₅O₃/β-Al₀.₅Ga₁.₅O₃ on β-Al₁.₂₅Ga₀.₇₅O₃(−201)", "family": "junctions of β-Ga₂O₃'s alloys", "design": {"substrate": "beta-Al1.25Ga0.75O3", "face": "-201", "first": "beta-Al1.25Ga0.75O3", "second": "beta-Al0.5Ga1.5O3"}, "junction": "β-Al₁.₂₅Ga₀.₇₅O₃/β-Al₀.₅Ga₁.₅O₃ on β-Al₁.₂₅Ga₀.₇₅O₃(−201)", "structure": "β-gallia", "substrate": "β-Al₁.₂₅Ga₀.₇₅O₃", "face": "(−201)", "method": {"program": "dft", "version": "0.2.0 for most permittivities and relaxations of superlattices", "settings": "PAW at 520 eV. Each layer is relaxed in r²SCAN as a strained bulk crystal. Its band edges are those of a dielectric-dependent hybrid, which is PBE0 with its share of exact exchange set once to the inverse of the layer's electronic permittivity in r²SCAN. r²SCAN adds the shifts from a finer k-mesh and from spin–orbit coupling. The potentials at the atoms of an r²SCAN superlattice line up the two layers, whose middles are held while the interfaces relax, and the barriers are the mean of its two interfaces'."}, "check_against_measurements": {"summary": "The barrier for electrons was compared with 10 measured junctions of β-(Al,Ga)₂O₃ on β-Ga₂O₃ (Bhuiyan et al., 2020, 2021 and 2023; Wakabayashi et al., 2018), each a valence offset from photoemission plus measured gaps, with up to 52% Al, which was rounded to eighths. Its mean error was 0.07 eV in a value and 0.12 eV in a change between two junctions, but nine of the ten come from one laboratory and are uncertain by 0.15 to 0.2 eV, and four are on (100), which isn't offered here since its calculated value depends by up to 0.2 eV on where the alloy's cell is cut. The barrier for holes, on which the type of alignment rests, failed its check, and the face's effect, alloys with In or more Al, other substrates and the gaps are unchecked.", "properties": {"barrier for electrons": {"bar": "met", "least_change_taken_as_resolved": "0.2 eV"}}, "failed": {"barrier for holes": "an error in a change of 0.133 eV, against a bar of 0.06 and 0.125 for predicting no change"}}, "warnings": "An alloy is one small ordered cell, the interfaces are undoped, and the atoms don't vibrate. Whether a layer could be grown, or would relax its strain, separate or take another structure, is untested.", "definitions": "The barrier for electrons is the second layer's conduction edge less the first's, and that for holes is the first's valence edge less the second's. Of the four methods, the last is the result, and the only one that the check against measurements speaks of. The substrate only sets the lattice in the plane. Strain is positive under tension, against a lattice that in an alloy is interpolated linearly between calculated ones.", "barriers_from_the_first_layer_into_the_second_eV": {"r²SCAN": {"electrons": -0.684, "holes": -0.04}, "HSE06": {"electrons": -0.648, "holes": -0.071}, "dielectric-dependent hybrid": {"electrons": -0.749, "holes": -0.255}, "that hybrid with spin–orbit coupling": {"electrons": -0.748, "holes": -0.255}}, "calculated_alignment": "straddling (type I)", "layers": [{"material": "β-Al₁.₂₅Ga₀.₇₅O₃", "is_an_ordered_model_of_an_alloy": true, "strains_along_the_cell_vectors_in_the_plane_percent": [0.0, 0.0], "principal_strains_in_the_plane_percent": [0.0, 0.0], "strain_along_the_growth_percent": -0.06, "mean_bonds_A": {"Al–O": 1.931, "Al–O in tetrahedra": 1.783, "Ga–O in tetrahedra": 1.837}, "electronic_permittivity_r2scan": 3.25, "share_of_exact_exchange": 0.308, "orbitals_of_the_edges_r2scan": {"valence": {"O 2p": 0.98, "Al 3p": 0.006, "Ga 4p": 0.006}, "conduction": {"O 2s": 0.308, "O 2p": 0.065, "Al 3s": 0.234, "Al 3p": 0.005, "Ga 4s": 0.379, "Ga 4p": 0.009}}, "gap_eV": {"r²SCAN": 4.205, "HSE06": 5.343, "dielectric-dependent hybrid": 6.704, "that hybrid with spin–orbit coupling": 6.704}, "structure_before_relaxing_A": {"symbols": ["O", "O", "O", "O", "O", "O", "O", "O", "O", "O", "O", "O", "Al", "Al", "Al", "Al", "Al", "Ga", "Ga", "Ga"], "cell": [[14.392992, 0.0, 0.0], [0.0, 2.958, 0.0], [3.356877, 0.0, 4.594288]], "positions": [[3.21843, 0.0, 0.99696], [10.414926, 1.479, 0.99696], [12.756661, 0.0, 1.010743], [5.560165, 1.479, 1.010743], [8.028497, 0.0, 1.217486], [15.224993, 1.479, 1.217486], [9.721372, 0.0, 3.376801], [2.524876, 1.479, 3.376801], [4.993208, 0.0, 3.583544], [12.189704, 1.479, 3.583544], [14.531439, 0.0, 3.597327], [7.334943, 1.479, 3.597327], [4.913759, 0.0, 0.027566], [12.110255, 1.479, 0.027566], [12.83611, 0.0, 4.566722], [5.639614, 1.479, 4.566722], [14.390021, 0.0, 1.768801], [7.193524, 1.479, 1.768801], [3.359848, 0.0, 2.825487], [10.556345, 1.479, 2.825487]]}, "structure_after_relaxing_A": {"symbols": ["O", "O", "O", "O", "O", "O", "O", "O", "O", "O", "O", "O", "Al", "Al", "Al", "Al", "Al", "Ga", "Ga", "Ga"], "cell": [[14.392992, 0.0, 0.0], [0.0, 2.958, 0.0], [3.371488, 0.0, 4.591321]], "positions": [[3.213104, 0.0, 0.978586], [10.453659, 1.479, 0.957047], [12.804857, 0.0, 0.971766], [5.528813, 1.479, 0.986567], [8.090996, 0.0, 1.1694], [15.208325, 1.479, 1.220449], [9.678705, -0.0, 3.413154], [2.48955, 1.479, 3.399116], [5.014327, -0.0, 3.645226], [12.228328, 1.479, 3.604377], [14.536951, 0.0, 3.568071], [7.32262, 1.479, 3.627262], [4.88252, 0.0, 0.008225], [12.11879, 1.479, 0.01026], [12.887188, 0.0, 4.5588], [5.641974, 1.479, 4.615317], [14.390964, 0.0, 1.763645], [7.18686, 1.479, 1.763884], [3.386939, 0.0, 2.830987], [10.579333, 1.479, 2.821074]]}}, {"material": "β-Al₀.₅Ga₁.₅O₃", "is_an_ordered_model_of_an_alloy": true, "strains_along_the_cell_vectors_in_the_plane_percent": [-1.41, -1.63], "principal_strains_in_the_plane_percent": [-1.63, -1.41], "strain_along_the_growth_percent": 1.06, "mean_bonds_A": {"Al–O": 1.926, "Ga–O": 1.975, "Ga–O in tetrahedra": 1.835}, "electronic_permittivity_r2scan": 3.54, "share_of_exact_exchange": 0.283, "orbitals_of_the_edges_r2scan": {"valence": {"O 2p": 0.984, "Ga 4p": 0.005, "Ga 3d": 0.006}, "conduction": {"O 2s": 0.309, "O 2p": 0.048, "Al 3s": 0.071, "Ga 4s": 0.554, "Ga 4p": 0.017}}, "gap_eV": {"r²SCAN": 3.481, "HSE06": 4.624, "dielectric-dependent hybrid": 5.7, "that hybrid with spin–orbit coupling": 5.701}, "structure_before_relaxing_A": {"symbols": ["O", "O", "O", "O", "O", "O", "O", "O", "O", "O", "O", "O", "Al", "Ga", "Al", "Ga", "Ga", "Ga", "Ga", "Ga"], "cell": [[14.392992, 0.0, 0.0], [0.0, 2.958, 0.0], [3.429659, 0.0, 4.69483]], "positions": [[3.234224, 0.0, 1.018778], [10.43072, 1.479, 1.018778], [12.772674, 0.0, 1.032863], [5.576177, 1.479, 1.032863], [8.047784, 0.0, 1.24413], [15.24428, 1.479, 1.24413], [9.774867, 0.0, 3.4507], [2.578371, 1.479, 3.4507], [5.049978, 0.0, 3.661968], [12.246474, 1.479, 3.661968], [14.588428, 0.0, 3.676052], [7.391931, 1.479, 3.676052], [4.914195, 0.0, 0.028169], [12.110691, 1.479, 0.028169], [12.908456, 0.0, 4.666661], [5.71196, 1.479, 4.666661], [14.418042, 0.0, 1.80751], [7.221546, 1.479, 1.80751], [3.40461, 0.0, 2.887321], [10.601106, 1.479, 2.887321]]}, "structure_after_relaxing_A": {"symbols": ["O", "O", "O", "O", "O", "O", "O", "O", "O", "O", "O", "O", "Al", "Ga", "Al", "Ga", "Ga", "Ga", "Ga", "Ga"], "cell": [[14.392992, 0.0, 0.0], [0.0, 2.958, 0.0], [3.368339, 0.0, 4.701295]], "positions": [[3.278658, 0.0, 0.986175], [10.358812, 1.479, 1.014292], [12.723754, 0.0, 1.079519], [5.559871, 1.479, 0.979426], [8.059328, 0.0, 1.21389], [15.240535, 1.479, 1.241788], [9.702003, 0.0, 3.487405], [2.520796, 1.479, 3.459507], [5.037577, 0.0, 3.621776], [12.20146, 1.479, 3.721869], [14.482673, 0.0, 3.71512], [7.40252, 1.479, 3.687003], [4.941981, 0.0, -0.00828], [12.092618, 1.479, 0.023964], [12.81935, 0.0, 4.709575], [5.668713, 1.479, 4.677331], [14.368417, 0.0, 1.863293], [7.181866, 1.479, 1.828006], [3.392914, 0.0, 2.838002], [10.579466, 1.479, 2.873289]]}}], "superlattice": {"thicknesses_A": {"β-Al₀.₅Ga₁.₅O₃": 14.1, "β-Al₁.₂₅Ga₀.₇₅O₃": 13.8}, "atoms_held": [1, 4, 7, 10, 13, 16, 19, 22, 25, 28, 31, 34, 37, 40, 43, 46, 49, 52, 55, 58, 61, 64, 67, 70, 73, 76, 79, 82, 85, 88, 91, 94, 97, 100, 103, 106, 109, 112, 115, 118], "structure_before_relaxing_A": {"symbols": ["O", "O", "O", "O", "O", "O", "O", "O", "O", "O", "O", "O", "O", "O", "O", "O", "O", "O", "O", "O", "O", "O", "O", "O", "O", "O", "O", "O", "O", "O", "O", "O", "O", "O", "O", "O", "Al", "Al", "Al", "Ga", "Ga", "Ga", "Al", "Al", "Al", "Ga", "Ga", "Ga", "Ga", "Ga", "Ga", "Ga", "Ga", "Ga", "Ga", "Ga", "Ga", "Ga", "Ga", "Ga", "O", "O", "O", "O", "O", "O", "O", "O", "O", "O", "O", "O", "O", "O", "O", "O", "O", "O", "O", "O", "O", "O", "O", "O", "O", "O", "O", "O", "O", "O", "O", "O", "O", "O", "O", "O", "Al", "Al", "Al", "Al", "Al", "Al", "Al", "Al", "Al", "Al", "Al", "Al", "Al", "Al", "Al", "Ga", "Ga", "Ga", "Ga", "Ga", "Ga", "Ga", "Ga", "Ga"], "cell": [[14.392992, 0.0, 0.0], [0.0, 2.958, 0.0], [5.826489, 0.0, 27.877848]], "positions": [[3.278658, 0.0, 0.986175], [6.646997, 0.0, 5.68747], [10.015336, 0.0, 10.388765], [10.358812, 1.479, 1.014292], [13.727151, 1.479, 5.715587], [2.702498, 1.479, 10.416882], [12.723754, 0.0, 1.079519], [1.699101, 0.0, 5.780814], [5.06744, 0.0, 10.482109], [5.559871, 1.479, 0.979426], [8.92821, 1.479, 5.680721], [12.296549, 1.479, 10.382016], [8.059328, 0.0, 1.21389], [11.427667, 0.0, 5.915185], [14.796006, 0.0, 10.61648], [0.847543, 1.479, 1.241788], [4.215882, 1.479, 5.943083], [7.584221, 1.479, 10.644378], [9.702003, 0.0, 3.487405], [13.070342, 0.0, 8.1887], [16.438681, 0.0, 12.889995], [2.520796, 1.479, 3.459507], [5.889135, 1.479, 8.160802], [9.257474, 1.479, 12.862097], [5.037577, 0.0, 3.621776], [8.405916, 0.0, 8.323071], [11.774255, 0.0, 13.024366], [12.20146, 1.479, 3.721869], [15.569799, 1.479, 8.423164], [4.545146, 1.479, 13.124459], [14.482673, 0.0, 3.71512], [3.45802, 0.0, 8.416415], [6.826359, 0.0, 13.11771], [7.40252, 1.479, 3.687003], [10.770859, 1.479, 8.388298], [14.139198, 1.479, 13.089593], [10.76847, 0.0, 27.869568], [8.31032, 0.0, 4.693015], [11.678659, 0.0, 9.39431], [12.092618, 1.479, 0.023964], [1.067965, 1.479, 4.725259], [4.436304, 1.479, 9.426554], [12.81935, 0.0, 4.709575], [16.187689, 0.0, 9.41087], [5.163036, 0.0, 14.112165], [5.668713, 1.479, 4.677331], [9.037052, 1.479, 9.378626], [12.405391, 1.479, 14.079921], [14.368417, 0.0, 1.863293], [3.343764, 0.0, 6.564588], [6.712103, 0.0, 11.265883], [7.181866, 1.479, 1.828006], [10.550205, 1.479, 6.529301], [13.918544, 1.479, 11.230596], [3.392914, 0.0, 2.838002], [6.761253, 0.0, 7.539297], [10.129592, 0.0, 12.240592], [10.579466, 1.479, 2.873289], [13.947805, 1.479, 7.574584], [2.923152, 1.479, 12.275879], [13.318121, 0.0, 15.082471], [16.689609, 0.0, 19.673792], [5.668105, 0.0, 24.265113], [6.165684, 1.479, 15.060932], [9.537172, 1.479, 19.652253], [12.90866, 1.479, 24.243574], [8.516882, 0.0, 15.075651], [11.88837, 0.0, 19.666972], [15.259858, 0.0, 24.258293], [15.63383, 1.479, 15.090452], [4.612326, 1.479, 19.681773], [7.983814, 1.479, 24.273094], [3.803021, 0.0, 15.273285], [7.174509, 0.0, 19.864606], [10.545997, 0.0, 24.455927], [10.92035, 1.479, 15.324334], [14.291838, 1.479, 19.915655], [17.663326, 1.479, 24.506976], [5.39073, 0.0, 17.517039], [8.762218, 0.0, 22.10836], [12.133706, 0.0, 26.699681], [12.594567, 1.479, 17.503001], [15.966055, 1.479, 22.094322], [19.337543, 1.479, 26.685643], [15.119344, 0.0, 17.749111], [18.490832, 0.0, 22.340432], [7.469328, 0.0, 26.931753], [7.940353, 1.479, 17.708262], [11.311841, 1.479, 22.299583], [14.683329, 1.479, 26.890904], [10.248976, 0.0, 17.671956], [13.620464, 0.0, 22.263277], [16.991952, 0.0, 26.854598], [17.427637, 1.479, 17.731147], [6.406133, 1.479, 22.322468], [9.777621, 1.479, 26.913789], [14.987537, 0.0, 14.11211], [3.966033, 0.0, 18.703431], [7.337521, 0.0, 23.294752], [7.830815, 1.479, 14.114145], [11.202303, 1.479, 18.705466], [14.573791, 1.479, 23.296787], [8.599213, 0.0, 18.662685], [11.970701, 0.0, 23.254006], [15.342189, 0.0, 27.845327], [15.746991, 1.479, 18.719202], [19.118479, 1.479, 23.310523], [2.270486, 1.479, 0.023996], [10.102989, 0.0, 15.86753], [13.474477, 0.0, 20.458851], [16.845965, 0.0, 25.050172], [17.291877, 1.479, 15.867769], [6.270373, 1.479, 20.45909], [9.641861, 1.479, 25.050411], [13.491956, 0.0, 16.934872], [16.863444, 0.0, 21.526193], [5.84194, 0.0, 26.117514], [6.291358, 1.479, 16.924959], [9.662846, 1.479, 21.51628], [13.034334, 1.479, 26.107601]]}, "structure_after_relaxing_A": {"symbols": ["O", "O", "O", "O", "O", "O", "O", "O", "O", "O", "O", "O", "O", "O", "O", "O", "O", "O", "O", "O", "O", "O", "O", "O", "O", "O", "O", "O", "O", "O", "O", "O", "O", "O", "O", "O", "Al", "Al", "Al", "Ga", "Ga", "Ga", "Al", "Al", "Al", "Ga", "Ga", "Ga", "Ga", "Ga", "Ga", "Ga", "Ga", "Ga", "Ga", "Ga", "Ga", "Ga", "Ga", "Ga", "O", "O", "O", "O", "O", "O", "O", "O", "O", "O", "O", "O", "O", "O", "O", "O", "O", "O", "O", "O", "O", "O", "O", "O", "O", "O", "O", "O", "O", "O", "O", "O", "O", "O", "O", "O", "Al", "Al", "Al", "Al", "Al", "Al", "Al", "Al", "Al", "Al", "Al", "Al", "Al", "Al", "Al", "Ga", "Ga", "Ga", "Ga", "Ga", "Ga", "Ga", "Ga", "Ga"], "cell": [[14.392992, 0.0, 0.0], [0.0, 2.958, 0.0], [5.826489, 0.0, 27.877848]], "positions": [[3.23804, 0.0, 0.99925], [6.646997, 0.0, 5.68747], [10.01001, 0.0, 10.394068], [10.366602, 1.479, 1.008241], [13.727151, 1.479, 5.715587], [2.705325, 1.479, 10.416193], [12.733563, 0.0, 1.07366], [1.699101, 0.0, 5.780814], [5.072293, 0.0, 10.487958], [5.541774, 1.479, 1.011924], [8.92821, 1.479, 5.680721], [12.294086, 1.479, 10.377345], [8.056811, 0.0, 1.212337], [11.427667, 0.0, 5.915185], [14.79832, 0.0, 10.615413], [0.896596, 1.479, 1.23212], [4.215882, 1.479, 5.943083], [7.577633, 1.479, 10.634601], [9.700175, 0.0, 3.47994], [13.070342, 0.0, 8.1887], [16.450044, 0.0, 12.887898], [2.527003, 1.479, 3.47392], [5.889135, 1.479, 8.160802], [9.201901, 1.479, 12.864239], [5.04033, 0.0, 3.623662], [8.405916, 0.0, 8.323071], [11.730853, 0.0, 13.031926], [12.20029, 1.479, 3.724316], [15.569799, 1.479, 8.423164], [4.58149, 1.479, 13.096943], [14.485537, 0.0, 3.702785], [3.45802, 0.0, 8.416415], [6.890476, 0.0, 13.129896], [7.404059, 1.479, 3.689947], [10.770859, 1.479, 8.388298], [14.119541, 1.479, 13.075275], [10.735208, 0.0, 27.91487], [8.31032, 0.0, 4.693015], [11.675128, 0.0, 9.394588], [12.08546, 1.479, 0.013653], [1.067965, 1.479, 4.725259], [4.441321, 1.479, 9.429343], [12.821198, 0.0, 4.706139], [16.187689, 0.0, 9.41087], [5.21816, 0.0, 14.07384], [5.669177, 1.479, 4.680669], [9.037052, 1.479, 9.378626], [12.365034, 1.479, 14.083608], [14.393059, 0.0, 1.841808], [3.343764, 0.0, 6.564588], [6.720238, 0.0, 11.276847], [7.18292, 1.479, 1.834236], [10.550205, 1.479, 6.529301], [13.915036, 1.479, 11.217815], [3.391903, 0.0, 2.850674], [6.761253, 0.0, 7.539297], [10.081931, 0.0, 12.250333], [10.583424, 1.479, 2.873221], [13.947805, 1.479, 7.574584], [2.939126, 1.479, 12.271445], [13.363827, 0.0, 15.068557], [16.689609, 0.0, 19.673792], [5.672416, 0.0, 24.262789], [6.159041, 1.479, 15.068081], [9.537172, 1.479, 19.652253], [12.905776, 1.479, 24.243825], [8.509382, 0.0, 15.078292], [11.88837, 0.0, 19.666972], [15.254902, 0.0, 24.252127], [15.65498, 1.479, 15.056387], [4.612326, 1.479, 19.681773], [7.985506, 1.479, 24.27878], [3.807697, 0.0, 15.275183], [7.174509, 0.0, 19.864606], [10.542704, 0.0, 24.456119], [10.873872, 1.479, 15.337874], [14.291838, 1.479, 19.915655], [17.666225, 1.479, 24.514493], [5.392681, 0.0, 17.524909], [8.762218, 0.0, 22.10836], [12.12489, 0.0, 26.700447], [12.591135, 1.479, 17.490536], [15.966055, 1.479, 22.094322], [19.396246, 1.479, 26.689882], [15.117792, 0.0, 17.747126], [18.490832, 0.0, 22.340432], [7.513635, 0.0, 26.930042], [7.941887, 1.479, 17.706785], [11.311841, 1.479, 22.299583], [14.649004, 1.479, 26.918706], [10.246822, 0.0, 17.682129], [13.620464, 0.0, 22.263277], [16.928558, 0.0, 26.841941], [17.426666, 1.479, 17.728143], [6.406133, 1.479, 22.322468], [9.800136, 1.479, 26.928095], [15.024193, 0.0, 14.064752], [3.966033, 0.0, 18.703431], [7.340741, 0.0, 23.294222], [7.835365, 1.479, 14.121987], [11.202303, 1.479, 18.705466], [14.568824, 1.479, 23.293517], [8.598076, 0.0, 18.666799], [11.970701, 0.0, 23.254006], [15.287808, 0.0, 27.884836], [15.746751, 1.479, 18.715883], [19.118479, 1.479, 23.310523], [2.314402, 1.479, 0.023957], [10.078911, 0.0, 15.885521], [13.474477, 0.0, 20.458851], [16.836518, 0.0, 25.04116], [17.292989, 1.479, 15.861375], [6.270373, 1.479, 20.45909], [9.645682, 1.479, 25.063924], [13.494157, 0.0, 16.922528], [16.863444, 0.0, 21.526193], [5.892061, 0.0, 26.109864], [6.288333, 1.479, 16.926446], [9.662846, 1.479, 21.51628], [13.020328, 1.479, 26.110586]]}}, "run_times": ["r²SCAN relaxation of a strained layer in the DFT code, 2 runs (20 atoms): 19 to 39 s each on 16 vCPUs (AMD EPYC, Intel Xeon).", "r²SCAN bands and permittivity of a strained layer in the DFT code, 2 runs (20 atoms): 35 to 48 s each on 16 vCPUs (AMD EPYC).", "r²SCAN, HSE06, dielectric-dependent hybrid and spin–orbit levels of a strained layer in the DFT code, 2 runs (20 atoms): 53 to 88 s each on 16 vCPUs (AMD EPYC, Intel Xeon).", "r²SCAN relaxation of the superlattice (120 atoms): 44 s on 16 vCPUs (AMD EPYC)."]}